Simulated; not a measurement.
{"formula": "SrCo4B4", "space_group": "P4_2/n", "property": "magnetic moments under pressure", "method": {"name": "r²SCAN, from cells of slightly less and more volume with the shape and atoms relaxed, at 0 K", "program": "dft", "known_error": "In our tests of r²SCAN on three strongly magnetic metals, the net moment's fall with pressure was within 12% of the measured one in two of them, but three times too small in YFe₂, and in 29 crystals whose d ln m/d ln V was 1 or more, another meta-GGA found no magnetic order in half, and typically differed by a factor of two in the rest."}, "notes": ["The remaining notes are on the crystal's structure and ground state.", "r²SCAN puts the magnetic metals Cr, Fe and Co too low in energy beside many of their compounds, so one that has been made can seem unstable, most of all where that element is among its competing phases.", "r²SCAN can give a metal moments that are too large, or that the real one lacks, and can choose the wrong order."], "structure": {"origin_choice": 2, "cell": {"a": 7.091, "c": 3.754}, "sites": [["Sr", "2a", 0.25, 0.25, 0.25], ["Co", "8g", 0.1156, 0.6366, 0.1442], ["B", "8g", 0.0507, 0.9144, 0.1461]], "relaxed_in": "r²SCAN", "starting_structure": "a calculated one from the Alexandria database"}, "values": {"log_moment_slope_with_log_volume": 1.47, "hydrostatic_bulk_modulus_GPa": 194}, "ground_state": {"method": "r²SCAN", "program": "dft", "energy_above_hull_meV_per_atom": 38, "magnetic_order": "ferromagnetic"}, "notes_on_the_results": {"notes": ["With 2% less and more volume (steps of 0.02 in ln V), and the shape and atoms relaxed, in the same magnetic order, the pressure changes by +4.04 and −3.73 GPa, which is a bulk modulus of 194 GPa. Each 1% of volume changes a by 0.39% and c by 0.23%.", "The integral of the spin density's size, which is 0.31 μB per atom, changes by −3.22% when squeezed and by +2.67% when stretched, so d ln m/d ln V is 1.47. The net moment changes by −0.031 and +0.018 μB per formula unit."]}, "run_times": {"this_property": ["r²SCAN relaxation in a fixed cell, 5 runs (18 atoms, 450 k-points, spin-polarised): from 42 s (1 step) to 80 s (5 steps) on 16 vCPUs (Intel Xeon), summing to 5.3 min."]}}